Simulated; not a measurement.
{"step": "NO* → N* + O*", "face": "Rh(211)", "about": "Part of a network of reactions for the thermal atomic layer deposition of Rh on itself. The slab was cut from the crystal at rev-vdW-DF2's lattice (a = 3.811 Å), and is 8.4 Å thick, with its lowest 50% of atoms held. It has (111) terraces three atoms wide, between (100) steps. In rev-vdW-DF2's tests of this slab with Cl, CO and an adatom, a finer k-mesh than the energies' moved an energy of adsorption by up to 0.02 eV (1.3%), a wider cell (where the site was the same) by 0.006 eV (0.4%), and more held layers by 0.03 eV (1.7%), where the percentages are of those energies' mean size. The clean slab has no moment in rev-vdW-DF2, but r²SCAN+rVV10 has a magnetic state that is 2 meV an atom lower, which isn't used.", "method": "Plane-wave PAW DFT in our DFT code. rev-vdW-DF2 made the structures and vibrations, from starts that learned potentials proposed, and r²SCAN+rVV10, optB88-vdW and RPBE are single points on those structures. optB88-vdW is close kin to rev-vdW-DF2, so their agreement shows little, and RPBE has no dispersion, so it binds large fragments too weakly. A star marks what is adsorbed. Each fragment is alone in its cell on a clean face, where a film that grows is crowded and rough. Energies are electronic, with no zero-point energy unless they say so. The slab is Rh72, with its lowest 36 atoms held, in a cell of 1.07 nm² by 25 Å, with a dipole correction. Its k-mesh is 2×2 shifted for structures and 3×3 for energies, which are extrapolated from a Gaussian smearing of 0.2 eV. Each energy had a search for lower electronic states. rev-vdW-DF2's also tested for a magnet, and the other methods have spin only where it found one. Wavenumbers are with the slab held still, so by the reduced mass the stretch of a bond to one of its atoms is too low, by up to about half where that atom is much the lighter. Reactants and products are each at their lowest found, and apart, from runs that aren't among those timed here. Atoms count as bonded within 1.22 times the sum of their covalent radii plus 0.1 Å, and hollows of different stacking aren't told apart.", "search": "The learned potential PET-MAD began 18 scans and 40 guesses with the bonds half made, and refined the lowest, which it also tried at 24 other places. Another learned potential climbed from 32 copies of the lowest tops. DFT tried 1 of the lowest paths, and a lower one may exist. Moves between sites and conformers are taken to be faster than the step. One calculator jumped between all these structures, which is the likely cause of any warning on its trajectory's energy.", "known_errors": ["Against 15 barriers of small molecules on Ru, Rh, Ir and NiAl, derived from measurements (three are those of functionals that match molecular beams, one of them RPBE), the mean absolute error was 0.41 eV (46% of the mean size) in rev-vdW-DF2, 0.50 (55%) in r²SCAN+rVV10, 0.35 (39%) in optB88-vdW and 0.16 (18%) in RPBE. On average rev-vdW-DF2 put the 7 from the gas 0.56 eV (77%) too low, the 5 splittings on the surface 0.29 eV (31%) too low and the 3 recombinations 0.28 eV (22%) too high. In rev-vdW-DF2, 29 differences between them of over 0.2 eV (0.87 on average) were 58% off, and 86% had the right sign. So rev-vdW-DF2 missed our pass mark (0.2 eV and 25%, with differences under 50% off and 85% right in sign). RPBE met it. Trends between faces are barely tested. No measured case had a halogen, a precursor or a large ligand, or was on Mo or a silicide.", "A random 162 steps were searched again on PET-MAD alone, about three times as hard and from another seed. In rev-vdW-DF2 its top was over 0.1 eV lower (about 14% of a typical barrier) in 24, and that much higher in 11. Only 10 of the lower ones were converged saddles that lead to the products, and those were at most 0.5 eV lower.", "As a test of the program alone, VASP made r²SCAN+rVV10 single points on the same structures for 1099 steps of smaller fragments without spin. Its barriers differed from our DFT code's by a mean 0.004 eV (0.6% of their mean size), and by at most 0.03."], "outcome": "The top is a saddle that was converged on DFT's forces, with a negative curvature along its mode. DFT relaxations from its two sides gave the structures before and after it. Those could stop at 0.05 eV/Å, so either may be a shelf and no true minimum.", "top_above_the_reactants_eV": {"rev-vdW-DF2": 0.57, "r²SCAN+rVV10": 0.46, "optB88-vdW": 0.59, "RPBE": 1.02, "range": "0.56 eV, 85% of their mean size (0.13 eV without RPBE)"}, "reaction_energy_eV": {"rev-vdW-DF2": -1.04, "r²SCAN+rVV10": -1.21, "optB88-vdW": -1.04, "RPBE": -0.77, "range": "0.44 eV, 43% of their mean size (0.17 eV without RPBE)", "signs": "agree"}, "rates": {"about": "By transition-state theory, at kT/h over the highest in free energy of the top and the two sides, with no tunnelling, diffusion or count of equivalent paths. Where two fragments meet, a constant is per site, and is to be multiplied by both coverages. The adsorbate's atoms vibrate harmonically on a rigid slab, with imaginary modes and those under 50 cm⁻¹ raised to that, which understates the entropy of what is loosely bound.", "°C": [200, 300, 400], "forward": {"rev-vdW-DF2_zero_point_change_to_the_top_eV": -0.05, "rev-vdW-DF2_prefactor_over_the_top_at_300_°C_per_s": "8.8e+11", "log10_rate_constant_per_s": {"rev-vdW-DF2": [6.4, 7.4, 8.1], "r²SCAN+rVV10": [7.6, 8.3, 8.9], "optB88-vdW": [6.2, 7.2, 7.9], "RPBE": [1.6, 3.4, 4.7], "range": [6.0, 4.9, 4.2], "range_without_RPBE": [1.4, 1.1, 1.0]}}, "backward": {"rev-vdW-DF2_zero_point_change_to_the_top_eV": -0.03, "rev-vdW-DF2_prefactor_over_the_top_at_300_°C_per_s": "4.8e+12", "log10_rate_constant_per_s": {"rev-vdW-DF2": [-4.1, -1.2, 0.9], "r²SCAN+rVV10": [-4.8, -1.7, 0.4], "optB88-vdW": [-4.4, -1.4, 0.7], "RPBE": [-6.1, -2.8, -0.5], "range": [2.0, 1.6, 1.4], "range_without_RPBE": [0.7, 0.5, 0.5]}}}, "in_rev-vdW-DF2": {"apart": {"NO*": "N to 2 Rh", "N*": "N to 3 Rh", "O*": "O to 2 Rh"}, "along_the_path": {"before": {"eV_against_the_top_on_the_structures_mesh": -0.21, "parting_N1–O2_Å": 1.32, "bonded": "N to 3 Rh; O to 2 Rh"}, "top": {"eV_against_the_top_on_the_structures_mesh": 0.0, "parting_N1–O2_Å": 1.64, "bonded": "N to 3 Rh; O to 2 Rh"}, "after": {"eV_against_the_top_on_the_structures_mesh": -0.97, "parting_N1–O2_Å": 2.94, "bonded": "N to 3 Rh; O to 2 Rh"}}, "at_the_top": {"bonds_to_the_slab_Å": {"N1–Rh(s)": [1.94, 1.94, 2.02], "O2–Rh(s)": [2.03, 2.03]}, "own_bonds_Å": {"N1–O2": 1.64}, "bader_charge_e": -1.04, "bader_charges_e": {"N1": -0.46, "O2": -0.57}, "work_function_eV": {"clean": 5.15, "with_it": 5.28}, "d_band_centre_of_the_bonded_atoms_when_clean_eV": -1.76, "largest_move_of_a_slab_atom_Å": 0.16, "wavenumbers_cm-1": "477i 336 370 426 495 531", "structure_Å": "N1 0.00 0.00 -0.01; O2 -0.83 -1.02 0.97; Rh(s) 0.89 -1.11 -1.33; Rh(s) -1.26 0.65 -1.33; Rh(s) 1.23 1.51 -0.57; Rh(s) -2.66 -1.08 0.08; Rh(s) -0.52 -2.82 0.08"}}, "run_times": ["a search for a fragment's poses with the learned potential PET-MAD (74 atoms): 142 s on 16 vCPUs (AMD EPYC).", "a search for a step's saddles with the learned potential PET-MAD (74 atoms): 819 s on 16 vCPUs (AMD EPYC).", "rev-vdW-DF2 search for a saddle and its ends in our DFT code, with the learned potential PET-MAD choosing the steps (74 atoms): 355 s on 16 vCPUs (AMD EPYC).", "rev-vdW-DF2 relaxation of a slab in our DFT code (72 atoms): 34 s on 16 vCPUs (AMD EPYC).", "rev-vdW-DF2 single point on a slab in our DFT code, with a search for lower electronic states, 3 runs (72 to 74 atoms): 25 to 363 s each on 16 vCPUs (AMD EPYC).", "r²SCAN+rVV10 single point on a slab in our DFT code, with a search for lower electronic states, 2 runs (72 to 74 atoms): 122 to 199 s each on 16 vCPUs (AMD EPYC).", "optB88-vdW single point on a slab in our DFT code, with a search for lower electronic states, 2 runs (72 to 74 atoms): 37 to 38 s each on 16 vCPUs (AMD EPYC).", "RPBE single point on a slab in our DFT code, with a search for lower electronic states, 2 runs (72 to 74 atoms): 29 to 30 s each on 16 vCPUs (AMD EPYC).", "searches for saddles and their ends with a learned potential, and not DFT (74 atoms): 26 s on one shared H100.", "rev-vdW-DF2 force constants of an adsorbate by finite differences in our DFT code (74 atoms): 166 s on 16 vCPUs (AMD EPYC)."]}